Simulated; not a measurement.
{"defect": "a regular Si atom, as a place where a carrier may trap itself", "place": "2.2 Å into the amorphous SiO₂ from interface 1, amorphous HfO₂ under amorphous SiO₂", "stack": "amorphous HfO₂ on amorphous SiO₂", "series": ["regular sites of one stack as traps, in a stack of amorphous HfO₂ on amorphous SiO₂"], "model": "The clean cell has 225 atoms and is 11.0 × 11.0 Å in the plane. It repeats 12 Å of amorphous HfO₂ and 12 Å of amorphous SiO₂, with no vacuum. The periodic stack has 12 Å of amorphous HfO₂ and 12 Å of amorphous SiO₂, with two abrupt interfaces and no hydrogen. Both glasses were melted and quenched together, with walls to keep their cations from mixing, on the learned potential NEP89, and then annealed on the learned potential PET-MAD, while a restraint kept the layers from polarising along the normal. This one was chosen from 12 that r²SCAN relaxed, by their energies, gaps, built-in fields and odd coordinations. r²SCAN aged it by keeping whichever of 441 local disturbances lowered it, and relaxed its atoms and its period at a fixed area. It is one model of many possible local structures.", "method": "Plane-wave PAW DFT in our DFT code, with waves that fade out about a cutoff of 510 eV and end at 561, the one k-point (¼, ¼, ¼) and 0.01 eV of Gaussian smearing. The meta-GGA r²SCAN and the screened hybrid HSE06 each relaxed all the atoms, at a fixed lattice. The learned potential PET-MAD, which knows no charge, relaxed 40 starts near this site and proposed 8 forms. Rough neutral single points, and then the relaxed states' orbitals, suggested which charges could be stable with the Fermi level between about -0.8 and 6.7 eV on HSE06's scale below. No charge past ±4 was tried, nor past ±2 in a cell that differs from the clean one only by an O atom or an added H. r²SCAN relaxed the likeliest forms, and some that were built by rule, with the charge 0 or −1. In each charge that it held, it also relaxed any new form among the lowest two that another learned potential found from those forms and 32 or more distortions. That search had two rounds, whose starts and forms are counted together, repeats included. The second had more and other distortions, and handed up to twice as many forms to r²SCAN. HSE06 relaxed the lowest of them and further starts, with the charge 0, −1 or −2. Each charge's lowest state was then solved again, in every functional, with a free spin and a search for lower electronic states. A charge counts only if it stays at the defect. Its periodic images are removed by this study's own solution of Komsa and Pasquarello's model, with a Gaussian charge and a fitted dipole between layers of calculated permittivity, lined up at the far atoms. As a check, HSE06 relaxed each state again in a cell of twice the area, without that search. A layer's band edges are calculated apart, in the same functional on a k-mesh, and lined up by the potential at its inner atoms. They are the bulk material's, and lack a thin layer's confinement, though a monolayer's are those of the lone sheet. A crystal's have r²SCAN's shift from spin–orbit coupling, which nothing else has, and a glass's lie in the tails of its bands. No energy has vibrations or temperature.", "known_errors": "Against 10 measured levels of dangling bonds at Si and SiC under SiO₂, HSE06 was 0.58 eV off on average (28% of the gap). That failed our check, as it did no better between like cases than predicting no change. On Si its +1/0 levels were on average 0.31 eV too low (28%), and its 0/−1 levels 0.13 eV too high (12%). On SiC those of a C adatom over a second-layer C, which may not be the measured centre, were 2.01 eV too high (62%). Against 46 measured levels of main-group defects in bulk crystals, placed in the middle of such stacks' channels, HSE06 gave a value for 43, and was 0.13 eV off on average (7% of the gap). That missed our marks, but beat predicting no change between like cases. Against 24 measured levels of transition metals placed likewise, HSE06 was 0.18 eV off on average (13% of the gap). That passed our check. Against 9 measured levels in insulators, which are less surely assigned, HSE06 gave a value for 7, and was 0.54 eV off on average (8% of the insulator's calculated gap), mostly too low. That missed our marks, but beat predicting no change between like cases. Against 36 measured valence offsets at insulators, HSE06 was 0.73 eV off on average (36% of their size), mostly too low. That missed our marks, but beat predicting no change between like cases. HSE06's isotropic hyperfine couplings were a median of 22% from 9 measured ones. That missed our marks, but beat predicting no change between like cases. This stack's HSE06 barrier for holes from amorphous HfO₂ into amorphous SiO₂, as a mean over its interfaces, is 0.37 eV (36%) under the median of 2 laboratories' measurements. A 4×4 k-mesh moved r²SCAN's formation energies of seven defects by up to 0.03 eV (about 1%) in a stack on Si that is 12 Å wide, and a Si vacancy's by 0.18 eV (about 5%) in one of 11 Å. The search for forms had one round unless the method says two, and it can miss a lower one, above all in a glass. After one round, a harder search put some charge over 0.1 eV lower in r²SCAN in 18 of 70 random defects, by 0.55 eV on average (19% of those formation energies) and up to 1.3. After two, a third round did so in 8 of 50 others, by 0.47 eV on average (23% of those formation energies) and up to 1.0. A state with fewer than two unpaired electrons had our DFT code's light search for lower electronic states, and its standard one lowered none of 180 such states. In 139 defects, VASP's r²SCAN levels on the same structures differed by 0.02 eV on average (0.8% of the first layer's HSE06 gap).", "notes": ["The clean stack has this site as it stands, so the formation energies are only those of charging or reshaping it.", "The defect may have further levels in its own layer's wider gap, since a charge whose orbital lies in the bands of amorphous HfO₂ can't be kept on it here.", "At a level outside the gap of amorphous HfO₂, one of the two charges would in time give its carrier to those bands. It stays at the defect here, since this thin cell's gap is wider or its own atoms hold it."], "conventions": "Edges, levels and orbitals count from each functional's own valence edge of amorphous HfO₂, where that layer comes nearest to the defect. A formation energy has the Fermi level there. Atoms keep their numbers in the clean stack. The near atoms' places count from the defect's centre, with z across the layers. Each is at its periodic image nearest that, so a bond may cross the cell's edge. An IAO charge is an atom's charge in our DFT code's intrinsic atomic orbitals. A distortion includes any shift of whole layers against each other, which so small a cell can exaggerate.", "the_site_in_the_clean_stack_in_HSE06": {"atoms": [{"atom": "Si136", "bonds_angstrom": ["O 1.607", "O 1.615", "O 1.653", "O 1.665"], "bond_angles_degrees": [101.4, 104.5, 104.8, 110.3, 111.3, 124.3], "iao_charge": 1.79}]}, "band_edges_eV": {"HSE06": {"amorphous HfO₂": {"valence": 0.0, "conduction": 5.55}, "amorphous SiO₂": {"valence": -0.81, "conduction": 6.67}}, "HISS": {"amorphous HfO₂": {"valence": 0.0, "conduction": 6.36}, "amorphous SiO₂": {"valence": -0.91, "conduction": 7.63}}, "TASK": {"amorphous HfO₂": {"valence": 0.0, "conduction": 5.32}, "amorphous SiO₂": {"valence": -0.82, "conduction": 7.67}}, "r²SCAN": {"amorphous HfO₂": {"valence": 0.0, "conduction": 4.44}, "amorphous SiO₂": {"valence": -0.72, "conduction": 5.64}}}, "lowest held charges as the Fermi level rises through the gap of amorphous HfO₂": {"HSE06": ["0", "−2"], "HISS": ["0", "−2"], "TASK": ["0", "−2"], "r²SCAN": ["0"]}, "charge_transition_levels": [{"charges": "0/−1", "eV": {"HSE06": 5.77, "HISS": 6.53, "TASK": 5.41}, "against amorphous HfO₂": {"over the conduction edge": ["HSE06", "HISS", "TASK"]}, "in_HSE06": {"both_charges_can_be_the_lowest": false, "mass_weighted_distortion_angstrom_root_u": 13.0, "note": "The two charges differ in their bonds, so the distortion and any relaxation energy include that rebonding, which may have a barrier.", "from the edges of amorphous HfO₂, eV": {"over_valence": 5.77, "under_conduction": -0.22}, "from the edges of amorphous SiO₂, eV": {"over_valence": 6.58, "under_conduction": 0.89}, "at the fixed atoms of charge −1": {"vertical_level_eV": 2.32, "relaxation_energy_eV": 3.46}, "eV in a cell of twice the area": 5.72}}, {"charges": "0/−2", "eV": {"HSE06": 5.54, "HISS": 6.34, "TASK": 5.31}, "against amorphous HfO₂": {"in the gap": ["HSE06", "HISS", "TASK"]}, "in_HSE06": {"both_charges_can_be_the_lowest": true, "mass_weighted_distortion_angstrom_root_u": 14.7, "note": "The two charges differ in their bonds, so the distortion and any relaxation energy include that rebonding, which may have a barrier.", "from the edges of amorphous HfO₂, eV": {"over_valence": 5.54, "under_conduction": 0.02}, "from the edges of amorphous SiO₂, eV": {"over_valence": 6.35, "under_conduction": 1.13}, "eV in a cell of twice the area": 5.58}}, {"charges": "−1/−2", "eV": {"HSE06": 5.3, "HISS": 6.14, "TASK": 5.22}, "against amorphous HfO₂": {"in the gap": ["HSE06", "HISS", "TASK"]}, "in_HSE06": {"both_charges_can_be_the_lowest": false, "from the edges of amorphous HfO₂, eV": {"over_valence": 5.3, "under_conduction": 0.25}, "from the edges of amorphous SiO₂, eV": {"over_valence": 6.11, "under_conduction": 1.36}, "at the fixed atoms of charge −2": {"vertical_level_eV": 3.67, "relaxation_energy_eV": 1.63}, "eV in a cell of twice the area": 5.44}}], "U = E(q+1) + E(q−1) − 2E(q), in eV, by q": {"−1": {"HSE06": -0.47, "HISS": -0.4, "TASK": -0.19}}, "charge_states": [{"charge": "0", "formation_energy_eV": {"HSE06": 0.0, "HISS": 0.0, "r²SCAN": 0.0}, "in_HSE06": {"net_spin_moment_mu_B": 0, "atoms": [{"atom": "Si136", "bonds_angstrom": {"O48": 1.607, "O173": 1.615, "O88": 1.653, "O207": 1.665}, "bond_angles_degrees": [101.4, 104.6, 104.8, 110.3, 111.2, 124.2], "iao_charge": 1.79, "iao_charge_in_the_clean_stack": 1.79}], "largest_move_of_a_host_atom_angstrom": {"within 5 Å": 0.0, "beyond": 0.01}, "included_correction_for_periodic_images_eV": 0.0, "near_atoms_angstrom": {"Si136": [0.0, 0.0, 0.0], "O48": [0.18, 1.58, 0.23], "O173": [0.47, -0.67, 1.39], "O88": [-1.6, -0.41, -0.14], "O207": [0.78, -0.22, -1.45], "O44": [0.08, -2.64, -0.64], "Si122": [-2.84, 0.2, 0.72], "O94": [-2.13, 0.91, 1.99], "Si148": [-0.19, 3.05, -0.3], "Hf36": [0.03, -1.95, -2.53], "Si144": [0.65, -1.61, 2.69], "O197": [2.55, -2.43, 0.48], "Si154": [1.59, -3.14, -0.58], "O76": [-1.79, 3.23, -0.12], "O61": [-3.53, 1.29, -0.26], "O46": [3.25, 1.33, -1.42], "O209": [0.11, 3.34, -1.84]}}, "change of HSE06's formation energy in a cell of twice the area, eV": 0.0}, {"charge": "−1", "formation_energy_eV": {"HSE06": 5.77, "HISS": 6.53}, "in_HSE06": {"net_spin_moment_mu_B": 1, "atoms": [{"atom": "Si136", "bonds_angstrom": {"O48": 1.628, "O173": 1.65, "O88": 1.658}, "bond_angles_degrees": [102.4, 106.7, 107.6], "iao_charge": 1.36, "iao_charge_in_the_clean_stack": 1.79}, {"atom": "O207", "bonds_angstrom": {"Hf40": 1.912, "Hf36": 1.999}, "bond_angles_degrees": [119.2], "iao_charge": -0.74, "iao_charge_in_the_clean_stack": -0.89}], "broken_bonds_angstrom": {"Si136–O207": 2.78}, "largest_move_of_a_host_atom_angstrom": {"within 5 Å": 0.98, "beyond": 0.61}, "hirshfeld_spins": {"Si136": 0.59}, "hyperfine_couplings_MHz": [{"atom": "Si136", "isotope": "Si-29", "isotropic": -1485.2, "principal_values": [-1607.0, -1424.7, -1423.9]}, {"atom": "O48", "isotope": "O-17", "isotropic": -84.8, "principal_values": [-102.3, -76.7, -75.3]}, {"atom": "O173", "isotope": "O-17", "isotropic": -60.7, "principal_values": [-88.5, -47.5, -46.2]}, {"atom": "O44", "isotope": "O-17", "isotropic": -65.6, "principal_values": [-84.0, -56.5, -56.3]}], "localised_orbitals": [{"eV": 3.27, "spin": "up", "filling": 1.0, "share_on_the_near_atoms": 0.95, "largest_shares": {"Si136": 0.53, "O44": 0.1, "O173": 0.1}}], "included_correction_for_periodic_images_eV": 0.02, "near_atoms_angstrom": {"Si136": [-0.08, -0.23, 0.61], "O48": [0.17, 1.37, 0.43], "O88": [-1.68, -0.52, 0.28], "O207": [1.09, -0.12, -1.91], "O173": [0.01, -0.54, 2.22], "O44": [0.03, -2.48, -0.71], "Si148": [-0.12, 2.77, -0.28], "Si122": [-2.97, 0.25, 0.84], "Hf36": [0.14, -1.75, -2.59], "O94": [-2.5, 1.2, 2.06], "O209": [0.22, 2.96, -1.84], "O76": [-1.73, 3.04, -0.19], "Si154": [1.45, -3.21, -0.61], "Si144": [0.67, -1.72, 3.1], "O197": [2.4, -2.74, 0.59], "O61": [-3.52, 1.17, -0.39], "Hf40": [2.48, 0.66, -2.97], "O46": [3.39, 1.55, -1.42]}}, "change of HSE06's formation energy in a cell of twice the area, eV": -0.05}, {"charge": "−2", "formation_energy_eV": {"HSE06": 11.08, "HISS": 12.67}, "in_HSE06": {"net_spin_moment_mu_B": 0, "atoms": [{"atom": "Si136", "bonds_angstrom": {"O48": 1.69, "O173": 1.748, "O88": 1.76}, "bond_angles_degrees": [94.5, 98.6, 99.8], "iao_charge": 0.83, "iao_charge_in_the_clean_stack": 1.79}, {"atom": "O207", "bonds_angstrom": {"Hf40": 1.892, "Hf36": 1.973}, "bond_angles_degrees": [123.5], "iao_charge": -0.71, "iao_charge_in_the_clean_stack": -0.89}], "broken_bonds_angstrom": {"Si136–O207": 2.9}, "largest_move_of_a_host_atom_angstrom": {"within 5 Å": 1.29, "beyond": 0.65}, "localised_orbitals": [{"eV": 4.54, "spin": "both", "filling": 1.0, "share_on_the_near_atoms": 0.95, "largest_shares": {"Si136": 0.56, "O173": 0.1}}], "included_correction_for_periodic_images_eV": 0.3, "near_atoms_angstrom": {"Si136": [0.06, -0.31, 0.72], "O48": [0.09, 1.37, 0.49], "O88": [-1.64, -0.59, 0.37], "O207": [1.08, -0.11, -1.99], "O173": [-0.15, -0.36, 2.46], "Si148": [-0.13, 2.74, -0.24], "O44": [-0.09, -2.72, -0.84], "Si122": [-2.93, 0.19, 0.86], "Hf36": [0.11, -1.74, -2.54], "O209": [0.24, 2.94, -1.81], "O94": [-2.58, 1.17, 2.11], "Si144": [0.59, -1.62, 3.1], "O76": [-1.72, 3.1, -0.21], "Si154": [1.38, -3.29, -0.62], "O61": [-3.47, 1.14, -0.38], "O197": [2.35, -2.93, 0.6], "Hf40": [2.49, 0.66, -2.98], "O46": [3.41, 1.54, -1.44]}}, "change of HSE06's formation energy in a cell of twice the area, eV": 0.08}], "charges_tried_and_not_held": {"r²SCAN": {"−1": "an electron lay in the stack's own empty states, wholly or in part"}}, "agreement_of_the_functionals": {"formation_energies_of_one_sign": "2 of 2"}, "run_times": ["r²SCAN relaxation in our DFT code (225 atoms): 109 s on 16 vCPUs (AMD EPYC).", "search of the defect's forms with the learned potential PET-MAD, 2 runs (225 atoms): 177 to 341 s each on 16 vCPUs (AMD EPYC).", "r²SCAN single point with a search for lower states in our DFT code (225 atoms): 203 s on 16 vCPUs (AMD EPYC).", "r²SCAN rough single points on the proposed forms in our DFT code (225 atoms): 175 s on 16 vCPUs (AMD EPYC 9755).", "r²SCAN relaxation in our DFT code, 4 runs (225 atoms): 10 to 41 s each on one H100.", "relaxations with a learned potential, and not DFT, 2 runs (225 atoms): 7 to 15 s each on one shared H100.", "r²SCAN single point with a search for lower states in our DFT code (225 atoms): 15 s on one H100.", "HSE06 relaxation in our DFT code (225 atoms): 633 s on 16 vCPUs (AMD EPYC).", "HSE06 single point with a search for lower states in our DFT code (225 atoms): 48 s on one H200.", "HSE06 relaxation in our DFT code, 7 runs (225 to 450 atoms): 16 to 107 s each on one H100.", "HSE06 single point with a search for lower states in our DFT code, 5 runs (225 atoms): 45 to 52 s each on one H100.", "HISS single point with a search for lower states in our DFT code, 3 runs (225 atoms): 57 to 69 s each on one H100.", "HISS single point with a search for lower states in our DFT code (225 atoms): 75 s on one H200.", "TASK single point with a search for lower states in our DFT code, 3 runs (225 atoms): 15 to 23 s each on one H100.", "TASK single point with a search for lower states in our DFT code (225 atoms): 191 s on 16 vCPUs (AMD EPYC)."]}